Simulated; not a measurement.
{"property": "core-level binding energies and their shifts (XPS)", "surface": "α-cristobalite SiO₂(101) with 4.9 Si–CH₃ per nm²", "species": "Cl2 (chlorine), after a reaction on the surface. It is split into CH3Cl (with CH3 from the slab, with no bond to the surface) and Cl (bonded to the surface's Si). Within the adsorbate 1 Cl–Cl bond opened. Within the slab 1 Si–C bond opened.", "structure_from": "r²SCAN+rVV10 in our DFT code relaxed it, after a search with a learned potential. That search was for the whole adsorbate and met this product on the way, so other products may lie lower, and the barrier to it wasn't calculated. In that functional it lies at -2.39 eV from the clean slab and the free adsorbate.", "series": ["Core levels of the products of the adsorption of chlorinating gases on α-cristobalite SiO₂(101) with 4.9 Si–CH₃ per nm², changing the gas", "Core levels of the products of the adsorption of Cl2 on α-cristobalite SiO₂(101), changing how the surface is ended"], "slab": "The slab was cut from the bulk crystal, with two sheets of tetrahedra. Its lowest layers are held at the bulk's places, and their cut bonds are capped with H. Its top was annealed with the learned potential PET-MAD-S 1.6, and r²SCAN+rVV10 then chose among several forms. Here its cell has 56 O, 32 Si, 32 H, 8 C and 2 Cl in all, on 1.63 nm², which makes 0.61 of the added species per nm².", "definition": "A binding energy is the energy that takes one electron out of that atom's core shell, with the other electrons relaxed and the nuclei held, as in the main line of an X-ray photoelectron spectrum (XPS). It counts from the clean face's vacuum level, with the substrate's own lines held where they are on the clean face, as spectra are aligned in practice. A measured spectrum counts from the sample's Fermi level, and so lies several eV lower, so it's the distances between the lines here, the substrate's included, that compare with one. A shift is this line less the other, so that a positive one is a higher binding energy. Its initial-state part is the change in the depth of the shell's Kohn–Sham level without a hole, and its final-state part is the rest, which is negative where the hole is better screened. Satellites, multiplets and vibrations are left out.", "method": "Plane-wave PAW DFT in VASP 6.6.1, in r²SCAN, HSE06 and PBEsol, all on that one structure, with a cutoff of 450 eV, real-space projectors, Gaussian smearing of 0.05 eV, the Γ point, and the Coulomb kernel cut off across the vacuum. The PAW files are O, Si_GW, H, C and Cl_GW. Each energy is the difference of two self-consistent total energies, with and without the hole (ΔSCF). The hole is spherical and has no spin, and the rest of the core is frozen. The runs have no spin. The electron leaves the slab. Our own classical correction turns the thin slab, with a hole in every cell, into a thick solid with one hole. It treats the hole as a charge in a layered dielectric (after Komsa and Pasquarello, Phys. Rev. Lett. 110, 095505, 2013), whose permittivity is the slab's own answer to a field in r²SCAN. With a hole the bands' fillings are held, with few or no empty bands, so VASP's warnings of too few bands and of their order are expected. The energy is minimised until a step gains under 3 meV, or for at most 16 steps (twice, if those still gain over 30), in PBEsol from the ground state's orbitals, and then in each other functional from the last one's. That aims at the state which grows out of the ground state, though where the hole pulls an empty level down, electrons can drift into it. Charges are Bader's, from critic2, and count the hole's own. They're only a rough guide to a shift, since a hole makes its atom's basin swell, and the border between two atoms of one element moves easily. So a species' gain of Bader electrons overstates what the hole draws from the slab, most of all where its atom is bonded to the surface. A bond here is a distance within about 0.4 Å of the sum of two covalent radii.", "scale": "The calculation gives only differences, so each functional is made to match one measured line of each element, which no shift depends on: Cl 2p3/2 at 207.39 eV in HCl gas (as given by Beach, 1985); Si 2p3/2 at 107.1 eV in SiH4 gas (our estimate from the 107.3 eV that Ozaki et al., 2016 give for Si 2p, which we take for the doublet's centre); C 1s at 290.84 eV in CH4 gas (as given by Wang and Chong, 2025); O 1s at 539.9 eV in H2O gas (as given by Ozaki et al., 2016).", "known_errors": "Our lab check was on OH, water and small molecules on oxides, half of them on TiO₂. r²SCAN missed 14 measured shifts between two lines of one element in one sample by 0.30 eV on average, or 11% of their mean size (HSE06 by 0.31 eV and PBEsol by 0.29 eV), and by 1.1 at most, and had the right sign in 14 of the 14 of 0.2 eV or more. It missed 4 distances between lines of unlike elements by 0.34 eV on average, or 0.16% (HSE06 by 0.26 eV and PBEsol by 0.53 eV), and by 0.5 at most. That met our own marks. It had no case like this one, with such a species on this sort of substrate, so these values' errors may be larger. On the molecules by which we chose the PAW files, r²SCAN's shifts differed on average from those of all-electron PySCF, whose whole core relaxes, by 0.09 eV for Cl (3%; 7 molecules; 0.03 eV in the final-state part alone), 0.18 eV for Si (7%; 6 molecules; 0.11 eV in the final-state part alone), 0.05 eV for C (1%; 10 molecules; 0.03 eV in the final-state part alone) and 0.03 eV for O (2%; 8 molecules; 0.05 eV in the final-state part alone). In tests on a few insulators and semiconductors, a line moved by 0.03 eV on average and 0.16 at most with the holes twice as far apart, at the same coverage (21 holes, in PBEsol); by 0.03 eV on average and 0.10 at most with a thicker slab (9 holes, in PBEsol); by 0.01 eV on average and 0.08 at most with a finer k-mesh (15 holes, in PBEsol); by 0.03 eV on average and 0.13 at most with a cutoff of 600 eV and exact projectors (9 holes, in r²SCAN). Between our thin slabs of one compound, the distance of the substrate's own lines from each other varies by up to about 0.4 eV (0.7 in SrTiO₃). No shift of a surface species from a free molecule was checked against measurements, and such a one also has the error of the face's vacuum level. The lines are for this coverage, and include the field of the species in the other cells. In three PBEsol tests outside metals, a quarter of the coverage moved a line by 0.14 to 0.37 eV, or 14 to 27% of the species' change to the vacuum level. A line also depends on its structure: bonds 0.02 Å shorter moved one molecule's Hf 4f by 0.22 eV.", "substrate": {"about": "Its own lines are of a hole on one atom near the clean slab's middle, which is only 4 Å under its outermost atoms, moved by their initial-state shifts to the mean of that element's atoms there.", "binding_energy_eV": {"Si 2p3/2": {"r²SCAN": 107.46, "HSE06": 107.46, "PBEsol": 107.22}, "O 1s": {"r²SCAN": 536.82, "HSE06": 536.75, "PBEsol": 536.8}}, "electronic_permittivity_in_the_slab's_middle_in_r²SCAN": 2.2, "change_of_the_vacuum_level_from_the_clean_face's_in_r²SCAN_eV": 0.33}, "lines": [{"line": "Cl 2p3/2", "atom": "Cl1", "which_is": "Cl, bonded to Si of the surface", "atoms_like_it_with_itself": 1, "bond_lengths_ang": {"surface Si": [2.05]}, "height_over_the_clean_face's_outermost_heavy_atom_ang": -0.3, "binding_energy_eV": {"r²SCAN": 204.92, "HSE06": 204.9, "PBEsol": 204.86}, "shifts": [{"from": "free Cl2's Cl bonded to Cl", "eV": {"r²SCAN": -3.0, "HSE06": -3.0, "PBEsol": -3.05}, "initial-state_part_in_r²SCAN_eV": -1.81, "final-state_part_in_r²SCAN_eV": -1.19}], "in_r²SCAN": {"bader_charge_without_and_with_the_hole_e": [-0.77, 0.03], "species'_gain_of_bader_electrons_with_the_hole": 0.15, "correction_for_the_hole's_images_already_included_eV": 2.01}}, {"line": "Cl 2p3/2", "atom": "Cl2", "which_is": "Cl, bonded to C of the surface", "atoms_like_it_with_itself": 1, "bond_lengths_ang": {"surface C": [1.79]}, "height_over_the_clean_face's_outermost_heavy_atom_ang": 2.0, "binding_energy_eV": {"r²SCAN": 205.1, "HSE06": 205.1, "PBEsol": 205.13}, "shifts": [{"from": "free Cl2's Cl bonded to Cl", "eV": {"r²SCAN": -2.82, "HSE06": -2.8, "PBEsol": -2.77}, "initial-state_part_in_r²SCAN_eV": -2.03, "final-state_part_in_r²SCAN_eV": -0.79}], "in_r²SCAN": {"bader_charge_without_and_with_the_hole_e": [-0.31, 0.27], "species'_gain_of_bader_electrons_with_the_hole": 0.43, "correction_for_the_hole's_images_already_included_eV": 2.28}}, {"line": "Si 2p3/2", "atom": "Si3", "which_is": "surface Si bonded to 3 O, and to Cl of the species", "atoms_like_it_with_itself": 1, "bond_lengths_ang": {"O": [1.6, 1.61, 1.61], "species Cl": [2.05]}, "height_over_the_clean_face's_outermost_heavy_atom_ang": -2.3, "binding_energy_eV": {"r²SCAN": 107.97, "HSE06": 107.99, "PBEsol": 107.71}, "shifts": [{"from": "the substrate's own line", "eV": {"r²SCAN": 0.5, "HSE06": 0.53, "PBEsol": 0.49}, "initial-state_part_in_r²SCAN_eV": 0.6, "final-state_part_in_r²SCAN_eV": -0.1}], "in_r²SCAN": {"bader_charge_without_and_with_the_hole_e": [3.17, 3.25], "correction_for_the_hole's_images_already_included_eV": 1.94}}, {"line": "C 1s", "atom": "C4", "which_is": "surface C bonded to 3 H, and to Cl of the species", "atoms_like_it_with_itself": 1, "bond_lengths_ang": {"H": [1.09, 1.09, 1.09], "species Cl": [1.79]}, "height_over_the_clean_face's_outermost_heavy_atom_ang": 1.5, "binding_energy_eV": {"r²SCAN": 291.21, "HSE06": 291.2, "PBEsol": 291.11}, "in_r²SCAN": {"bader_charge_without_and_with_the_hole_e": [0.08, -0.91], "correction_for_the_hole's_images_already_included_eV": 2.25}}], "agreement_of_the_functionals": {"shifts_whose_sign_they_agree_on": 3, "shifts_whose_sign_they_disagree_on": 0, "their_mean_span": "0.05 eV, or 2% of the shifts' mean size"}, "clean_face's_top_atoms'_binding_energies_in_r²SCAN_eV": ["C bonded to 3 H and Si, 0.0 Å deep: 289.29", "Si bonded to 3 O and C, 1.7 Å deep: 107.06", "Si bonded to 4 O, 2.8 Å deep: 107.51", "C bonded to 3 H and Si, 0.5 Å deep: 289.20", "Si bonded to 3 O and C, 2.2 Å deep: 107.03"], "structure": {"about": "In Å, with z along the outward normal. The atoms with lines are numbered, and the rest of the species and the slab's nearest atoms follow.", "cell_ang": [[12.857, 0.0, 0.0], [-2.052, 12.692, 0.0], [0.0, 0.0, 21.0]], "atoms": ["Cl1 0.00 0.00 0.00", "Cl2 1.35 -4.79 2.33", "Si3 0.03 -0.60 -1.96", "C4 0.67 -3.22 1.82", "H 0.38 -3.30 0.77", "H 1.43 -2.46 1.95", "H -0.20 -3.01 2.44", "O 0.67 0.56 -2.87", "O -1.46 -0.95 -2.43", "O 0.95 -1.92 -2.05", "H 3.39 -3.92 0.50", "H 2.84 -0.05 0.45", "Si 0.81 -3.48 -2.47", "Si -2.94 -0.27 -2.46", "H -0.72 -6.27 0.65", "H -0.76 2.94 0.39", "Si 1.42 2.00 -2.91", "H 2.95 -2.33 -0.12", "H -1.90 -5.01 1.01", "O -2.77 1.27 -2.04", "H 0.95 3.24 0.65", "O -0.16 -4.21 -1.41"]}, "run_times": ["the ground state of a slab in VASP, in PBEsol and then r²SCAN and then HSE06, with its answer to a field (130 atoms): 1,126 s on 16 vCPUs (AMD EPYC).", "a core hole of a slab in VASP, in PBEsol and then r²SCAN and then HSE06, 4 runs (130 atoms): 552 to 714 s each on 16 vCPUs (AMD EPYC, Intel Xeon)."]}